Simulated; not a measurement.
{"guest": "H", "face": "Ru(10-11)", "about": "H on the face and between the atoms under it. That bears on whether it gathers at the face of a growing film of Ru, or is buried in it. The face was cut from the crystal with a = 2.71, c = 4.28 Å.", "coverage": "1 H atom in the cell, or 1.5 on each nm²", "method": "Plane-wave PAW DFT in VASP 6.6.1, with its usual datasets at 450 eV. rev-vdW-DF2 made the structures, from the proposals of the learned potential PET-MAD. RPBE, BEEF-vdW and r²SCAN+rVV10 are single points on those, with all lengths scaled to each one's own lattice. The face is an ideal one, in a small cell with no other defect, and energies are electronic unless they say otherwise. The slab is Ru60, 10.5 Å thick with its lowest 20 atoms held, in a cell of 0.66 nm² by 24.1 Å. Its k-mesh is 3×3 for structures and 4×4 shifted for energies, which are extrapolated from a Gaussian smearing of 0.2 eV, and have a dipole correction. The slab's runs have no spin, and each state was tested for a magnet from one start in rev-vdW-DF2. Against rev-vdW-DF2's, lengths are +0.9% in RPBE, +0.8% in BEEF-vdW, -0.3% in r²SCAN+rVV10. A depth is measured from the surface that a ball of radius 4 Å traces as it rolls over the film's nuclei. An atom is on the face where that is negative, shallow down to 2.15 Å, and deep from there to 4.3 Å.", "search": "PET-MAD relaxed 224 starts of the atom, on the face and under it, and found 19 minima that leave the other atoms on their sites. DFT relaxed the lowest few of each zone. A zone's state is the lowest that ended there. Any structure in which whole planes of the film had slid was set aside, even if lower, since these values are for the unfaulted film. PET-MAD then tried 30 bands between near minima, and 48 pushes of the atom. A top is the highest saddle that DFT converged on the lowest route that was found between two states, and was followed down on both sides. A route may begin at any site on the face whose depth is less than −0.8 Å, since moves along the face are taken to be easier. A lower state or route may exist, and a hop this near the face needn't have the bulk's barrier.", "known_errors": ["Our check against measurements, mostly quoted ones, had only lone atoms in pure metals, with no halogen and only two on a lattice site. It added the interstitials' zero-point energies. For the deepest H's energy against the enthalpy of solution in the bulk, in 14 cases (H), rev-vdW-DF2 was off by a mean 0.11 eV (24% of their mean size), and by 21% in the changes between them, which met our mark. The first figure is 42% in RPBE, 52% in BEEF-vdW and 23% in r²SCAN+rVV10. For the face's state against the deepest, beside the enthalpy of segregation, in 15 cases (C, S, Si and H), rev-vdW-DF2 was off by a mean 0.29 eV (23% of their mean size), and by 56% in the changes between them, which missed our mark. The first figure is 25% in RPBE, 25% in BEEF-vdW and 30% in r²SCAN+rVV10. Those on a lattice site were off by 0.70 eV (50%) and 0.75 eV (79%), against measurements that we had marked beforehand as weak.", "For the barriers against measured ones, most of which are of diffusion in the bulk and were set beside the inner hop's, in 15 cases (C, H, N and O), rev-vdW-DF2 was off by a mean 0.24 eV (18% of their mean size), and by 34% in the changes between them, which missed our mark. The first figure is 17% in RPBE, 19% in BEEF-vdW and 19% in r²SCAN+rVV10.", "In random samples, the differences between a case's states and tops moved by a mean 0.01 eV (1% of their mean size) and at most 0.10 eV, in 174 cases, with two more k-points each way in rev-vdW-DF2. Lone atoms' formation energies then moved by a mean 0.01 eV (1% of their mean size) and at most 0.14 eV, in 171 cases. The Bader charges' grid wasn't tested.", "Our DFT code, a second code with its own datasets, differed on the energies between states and tops by a mean 0.02 eV (1% of their mean size) and at most 0.14 eV, in 122 cases, and in r²SCAN+rVV10 by a mean 0.02 eV (1% of their mean size) and at most 0.15 eV, in 122 cases. It didn't repeat the formation energies.", "On lattice sites, a larger slab moved those differences in rev-vdW-DF2 by a mean 0.11 eV (13% of their mean size) and at most 0.53 eV, in 18 cases, and the formation energies by a mean 0.09 eV (5% of their mean size) and at most 0.59 eV, in 20 cases.", "Between the atoms, a larger slab moved those differences in rev-vdW-DF2 by a mean 0.08 eV (4% of their mean size) and at most 0.37 eV, in 9 cases, and the formation energies by a mean 0.05 eV (4% of their mean size) and at most 0.20 eV, in 9 cases.", "With three times the starts, on the same potential, 1 of 119 states and 1 of 15 tops were new or over 0.05 eV lower."], "states": {"on the face": {"formation_energy_eV": {"from": "½ H2, in the gas", "rev-vdW-DF2": -0.62, "RPBE": -0.48, "BEEF-vdW": -0.43, "r²SCAN+rVV10": -0.72, "range": "0.29 eV, 52% of their mean size", "signs": "agree"}, "in_rev-vdW-DF2": {"depth_Å": -1.43, "height_over_the_clean_face's_outermost_atoms_Å": 0.92, "nearest_neighbours_Å": {"Ru": [1.9, 1.91, 1.91]}, "bader_charge_e": -0.23, "largest_move_of_a_film_atom_Å": 0.03, "strain_energy_of_the_film_without_its_guests_on_the_structures_mesh_eV": 0.02, "wavenumbers_cm-1": "680 730 1147", "it_and_its_neighbours_Å": "H 0.00 0.00 0.92; Ru 0.77 -1.26 -0.28; Ru -1.44 0.34 -0.28; Ru 0.98 1.37 0.02"}}, "shallow": {"formation_energy_eV": {"from": "½ H2, in the gas", "rev-vdW-DF2": 0.47, "RPBE": 0.54, "BEEF-vdW": 0.59, "r²SCAN+rVV10": 0.4, "range": "0.19 eV, 38% of their mean size", "signs": "agree"}, "energy_over_that_on_the_face_eV": {"rev-vdW-DF2": 1.09, "RPBE": 1.03, "BEEF-vdW": 1.02, "r²SCAN+rVV10": 1.12, "range": "0.10 eV, 9% of their mean size", "signs": "agree"}, "in_rev-vdW-DF2": {"depth_Å": 1.72, "height_over_the_clean_face's_outermost_atoms_Å": -2.1, "nearest_neighbours_Å": {"Ru": [1.88, 1.93, 1.93, 1.95, 1.96, 1.96]}, "bader_charge_e": -0.15, "largest_move_of_a_film_atom_Å": 0.05, "strain_energy_of_the_film_without_its_guests_on_the_structures_mesh_eV": 0.11, "wavenumbers_cm-1": "774 910 971", "it_and_its_neighbours_Å": "H 0.00 0.00 -2.10; Ru 0.15 0.21 -0.24; Ru 0.35 -1.89 -1.94; Ru -1.90 -0.27 -1.94; Ru -0.08 -0.12 -4.05; Ru -0.33 1.92 -2.27; Ru 1.93 0.30 -2.27"}}, "deep": {"formation_energy_eV": {"from": "½ H2, in the gas", "rev-vdW-DF2": 0.34, "RPBE": 0.42, "BEEF-vdW": 0.47, "r²SCAN+rVV10": 0.27, "range": "0.20 eV, 53% of their mean size", "signs": "agree"}, "energy_over_that_on_the_face_eV": {"rev-vdW-DF2": 0.96, "RPBE": 0.9, "BEEF-vdW": 0.9, "r²SCAN+rVV10": 0.99, "range": "0.09 eV, 10% of their mean size", "signs": "agree"}, "in_rev-vdW-DF2": {"depth_Å": 3.69, "height_over_the_clean_face's_outermost_atoms_Å": -4.17, "nearest_neighbours_Å": {"Ru": [1.93, 1.93, 1.94, 1.94, 1.94, 1.96]}, "bader_charge_e": -0.18, "largest_move_of_a_film_atom_Å": 0.06, "strain_energy_of_the_film_without_its_guests_on_the_structures_mesh_eV": 0.1, "wavenumbers_cm-1": "825 938 966", "it_and_its_neighbours_Å": "H 0.00 0.00 -4.17; Ru 0.34 -1.89 -4.01; Ru -1.90 -0.27 -4.01; Ru -0.34 1.90 -4.37; Ru 1.91 0.28 -4.37; Ru -0.11 -0.15 -6.11; Ru 0.11 0.15 -2.22"}}}, "barriers": {"rates": "By transition-state theory for one atom, at kT/h over the highest in free energy of the top and the two states, with no tunnelling or count of equivalent paths. Only that atom vibrates, harmonically and as in rev-vdW-DF2, with modes under 50 cm⁻¹ raised to that. At a top it has the two modes across its own motion.", "°C": [200, 300, 400], "from the face to the shallow state": {"route": "PET-MAD's route has 1 saddle. DFT tried the tops of 2 routes.", "inward": {"barrier_eV": {"rev-vdW-DF2": 1.58, "RPBE": 1.5, "BEEF-vdW": 1.5, "r²SCAN+rVV10": 1.64, "range": "0.14 eV, 9% of their mean size"}, "rev-vdW-DF2_zero_point_change_to_the_top_eV": 0.05, "rev-vdW-DF2_prefactor_at_300_°C_per_s": "8.0e+12", "log10_rate_constant_per_s": {"rev-vdW-DF2": [-4.4, -1.4, 0.8], "RPBE": [-3.6, -0.7, 1.3], "BEEF-vdW": [-3.6, -0.7, 1.3], "r²SCAN+rVV10": [-5.0, -1.9, 0.3], "range": [1.4, 1.2, 1.0]}}, "outward": {"barrier_eV": {"rev-vdW-DF2": 0.49, "RPBE": 0.47, "BEEF-vdW": 0.48, "r²SCAN+rVV10": 0.51, "range": "0.04 eV, 8% of their mean size"}, "rev-vdW-DF2_zero_point_change_to_the_top_eV": 0.04, "rev-vdW-DF2_prefactor_at_300_°C_per_s": "8.7e+12", "log10_rate_constant_per_s": {"rev-vdW-DF2": [7.2, 8.3, 9.0], "RPBE": [7.4, 8.4, 9.1], "BEEF-vdW": [7.4, 8.4, 9.1], "r²SCAN+rVV10": [7.0, 8.1, 8.8], "range": [0.4, 0.3, 0.3]}}, "top_in_rev-vdW-DF2": {"depth_Å": 0.96, "height_over_the_clean_face's_outermost_atoms_Å": -1.34, "nearest_neighbours_Å": {"Ru": [1.65, 1.71, 1.71]}, "bader_charge_e": -0.18, "largest_move_of_a_film_atom_Å": 0.27, "strain_energy_of_the_film_without_its_guests_on_the_structures_mesh_eV": 0.47, "wavenumbers_cm-1": "1503 1786", "it_and_its_neighbours_Å": "H 0.00 0.00 -1.34; Ru 0.65 0.91 -0.12; Ru -1.55 0.31 -2.01; Ru 0.79 -1.37 -2.01"}, "minima_on_its_two_sides_in_rev-vdW-DF2": {"outer": {"is": "shallow", "depth_Å": 0.49, "eV_against_the_top_on_the_structures_mesh": -0.21}, "inner": {"is": "shallow", "depth_Å": 1.72, "eV_against_the_top_on_the_structures_mesh": -0.5}}}, "from the shallow state to the deep state": {"route": "PET-MAD's route has 2 saddles, of which DFT tried the highest 2. DFT tried the tops of 2 routes.", "inward": {"barrier_eV": {"rev-vdW-DF2": 0.37, "RPBE": 0.37, "BEEF-vdW": 0.37, "r²SCAN+rVV10": 0.39, "range": "0.02 eV, 5% of their mean size"}, "rev-vdW-DF2_zero_point_change_to_the_top_eV": 0.05, "rev-vdW-DF2_prefactor_at_300_°C_per_s": "8.6e+12", "log10_rate_constant_per_s": {"rev-vdW-DF2": [8.5, 9.3, 9.8], "RPBE": [8.5, 9.3, 9.8], "BEEF-vdW": [8.4, 9.2, 9.8], "r²SCAN+rVV10": [8.2, 9.1, 9.7], "range": [0.3, 0.2, 0.1]}}, "outward": {"barrier_eV": {"rev-vdW-DF2": 0.5, "RPBE": 0.49, "BEEF-vdW": 0.49, "r²SCAN+rVV10": 0.52, "range": "0.03 eV, 6% of their mean size"}, "rev-vdW-DF2_zero_point_change_to_the_top_eV": 0.05, "rev-vdW-DF2_prefactor_at_300_°C_per_s": "8.8e+12", "log10_rate_constant_per_s": {"rev-vdW-DF2": [7.1, 8.2, 8.9], "RPBE": [7.2, 8.2, 8.9], "BEEF-vdW": [7.2, 8.2, 8.9], "r²SCAN+rVV10": [6.8, 7.9, 8.7], "range": [0.4, 0.3, 0.2]}}, "top_in_rev-vdW-DF2": {"depth_Å": 2.19, "height_over_the_clean_face's_outermost_atoms_Å": -2.64, "nearest_neighbours_Å": {"Ru": [1.67, 1.7, 1.7]}, "bader_charge_e": -0.19, "largest_move_of_a_film_atom_Å": 0.13, "strain_energy_of_the_film_without_its_guests_on_the_structures_mesh_eV": 0.3, "wavenumbers_cm-1": "1692 1795", "it_and_its_neighbours_Å": "H 0.00 0.00 -2.64; Ru 0.46 0.63 -4.11; Ru -1.44 0.48 -1.89; Ru 0.91 -1.22 -1.89"}, "minima_on_its_two_sides_in_rev-vdW-DF2": {"outer": {"is": "shallow", "depth_Å": 1.73, "eV_against_the_top_on_the_structures_mesh": -0.38}, "inner": {"is": "deep", "depth_Å": 2.81, "eV_against_the_top_on_the_structures_mesh": -0.45}}}}, "run_times": ["rev-vdW-DF2 single points on a crystal at several volumes in VASP (2 atoms): 370 s on 16 vCPUs (AMD EPYC).", "RPBE single points on a crystal at several volumes in VASP (2 atoms): 45 s on 16 vCPUs (AMD EPYC).", "BEEF-vdW single points on a crystal at several volumes in VASP (2 atoms): 384 s on 16 vCPUs (AMD EPYC).", "r²SCAN+rVV10 single points on a crystal at several volumes in VASP (2 atoms): 132 s on 16 vCPUs (AMD EPYC).", "a search with the learned potential PET-MAD, 6 runs (60 to 61 atoms): 8 to 1,326 s each on 16 vCPUs (AMD EPYC, Intel Xeon).", "rev-vdW-DF2 relaxation of a slab in VASP, with the learned potential PET-MAD choosing the steps, 13 runs (60 to 61 atoms): 1,160 to 2,948 s each on 16 vCPUs (AMD EPYC, Intel Xeon).", "rev-vdW-DF2 single point on a slab in VASP, with Bader's charges by critic2, 8 runs (60 to 61 atoms): 814 to 1,098 s each on 16 vCPUs (AMD EPYC, Intel Xeon).", "RPBE, BEEF-vdW and r²SCAN+rVV10 single points on a slab in VASP, 6 runs (60 to 61 atoms): 3,746 to 5,251 s each on 16 vCPUs (AMD EPYC, Intel Xeon).", "rev-vdW-DF2 test for spin in VASP (60 atoms): 2,128 s on 16 vCPUs (Intel Xeon).", "rev-vdW-DF2 test for spin, force constants of a guest, and single point without it in VASP, 5 runs (61 atoms): 3,190 to 5,560 s each on 16 vCPUs (AMD EPYC, Intel Xeon).", "rev-vdW-DF2 search for a saddle in VASP, with the learned potential PET-MAD choosing the steps, 4 runs (61 atoms): 1,639 to 2,547 s each on 16 vCPUs (AMD EPYC, Intel Xeon).", "rev-vdW-DF2 relaxations from a saddle's two sides in VASP, with the learned potential PET-MAD choosing the steps, 2 runs (61 atoms): 3,813 to 4,051 s each on 16 vCPUs (AMD EPYC).", "rev-vdW-DF2 relaxation of a molecule, and its single points in four functionals, in VASP (2 atoms): 132 s on 16 vCPUs (AMD EPYC)."]}